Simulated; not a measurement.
{"title": "A matched pair for the selective deposition of Ru: Ru(EtCp)₂, with tBuCOOH as the inhibitor, on Cu(111) and on SiOCH", "precursor": "Ru(EtCp)₂ [bis(ethylcyclopentadienyl)ruthenium]", "inhibitor": "tBuCOOH [pivalic acid]", "co-reactant": "H₂ [hydrogen]", "series": ["Selective deposition: Ru(EtCp)₂ [bis(ethylcyclopentadienyl)ruthenium], after each inhibitor, on two surfaces. The first is bare Cu(111), and the second is methylated amorphous SiO₂ (a model of SiOCH), with 2.8 Si–CH₃ and 1.4 OH per nm²"], "method": "Plane-wave PAW DFT, on periodic slabs. Learned potentials quenched any glass and proposed the poses and paths, and r²SCAN+rVV10 refined the lowest, so it gives the structures, bond lengths and charges. The other functionals' energies are single points on those structures, with hybrids only where the slab has a gap. A lower pose or path may exist, and only a few sorts of first reaction were searched. On a layer those were up to three sorts at what is left of the surface, and one attack on the inhibitor.", "known_errors": "Such calculations failed our test of whether they predict a measured selectivity. A kinetic rule, which we fixed beforehand, turned their energies into a call of growth on one surface, on the other, or with no selectivity. It was right for 22 of 50 published cases (44%), where always saying “no selectivity” is right for 25. Of the 25 selective cases it got 6 and had 3 backwards, and it called 9 of the other 25 selective. Where all the functionals agreed it was right for 19 of 38. On 24 further cases it got 11, as does that same guess. This tests the slabs, the energies and that rule together, and says nothing of any one energy's accuracy. The simpler comparisons of rates that are given here weren't tested themselves, and neither they nor the methods' agreement should be read as a forecast of whether or where a film grows. Each surface is one small, ideal patch, which is taken to stay as it is. A rate is that of the most reactive site that was found, however scarce, so a face with few such sites can seem as reactive as one with many. Steps, grain boundaries, dirt, later reactions, the precursor's decomposition in the gas and the growth of nuclei are left out, so a ratio of first steps' rates isn't a film's selectivity. This method's transition states missed our check against measurements: r²SCAN+rVV10 put 18 of 19, mostly of small molecules on silicon and metals, lower against the gas than experiments do, and was off by 0.38 eV on average (76% of their mean size, or 3.7 decades in a rate at 250 °C), and rev-vdW-DF2 by 0.30 eV (59%). A second check judged r²SCAN+rVV10's mean errors by pass marks that we fixed beforehand. Its measurements are mostly of small molecules, and its desorptions mostly of weakly bound ones, near 200 K. The 55 free-energy barriers to desorption from metals were 22% off, mostly too high, which passes, but is no better than guessing one value for all (rev-vdW-DF2 was 30% off, mostly too low, and misses). Without Au and Ag r²SCAN+rVV10's error is 32%, which would miss. The 31 on bare oxides and graphite were 18% off, which passes (rev-vdW-DF2 was 29% off, and misses). The 20 prefactors of desorption were 1.5 decades off, mostly too high, which only just passes, but is no better than guessing one value for all. The 16 free-energy barriers to a first reaction on metals were 26% off, mostly too low, which misses (rev-vdW-DF2 was 26% off, mostly too low, and misses). The 14 free-energy barriers to a layer's decomposition on metals were 51% off, mostly too high, which misses, and is no better than guessing one value for all (rev-vdW-DF2 was 50% off, and misses). The worst was four times too high, in a perfect layer that left its fragments no free site, and 3 more layers gave no value. The 10 chances that a precursor reacts at a collision were 4.2 decades off, too high in 8, which misses, and is no better than guessing one value for all (rev-vdW-DF2 was 4.0 decades off, too high in 8, and misses). About half of those references are our estimates from the dose that saturates a face, whereas the calculation is for its best site. The 12 chances that H₂ or CH₄ reacts at a collision with a metal were 1.6 decades off, too high in 12, which passes (rev-vdW-DF2 was 1.0 decades off, too high in 10, and passes). The 43 full layers' densities were 27% off, which misses. On metals the outcome was right for 42 of 43 molecules that react on heating, and 18 of 27 that leave whole, which misses. Another 5 of its slowest cases hadn't ended. No rate was checked for a precursor of Mo, Ru or Hf, on a native oxide, or for any precursor on a layer. The SiOCH slab may not be in its lowest form. ", "definitions": "Energies are electronic ones, in eV, with no zero-point term. A binding energy, a top and a reaction energy count from the surface and the molecule apart, and are negative where they lie lower. A reaction's top is its highest saddle, or what stands in for one, and its products may lie higher still. Its barrier is that top above the whole molecule's bound state, as it's given. No barrier was searched between that state and the gas or a path's start, so the desorption barrier is taken as the binding's size. A reaction's values are those of the site where its path was followed, and its product may lie lower at another. A table of the fastest reaction's rates takes each method's own fastest at each temperature. But on a layer each reaction's way in from the gas was followed too, and gives the top where it's the harder step. A layer's loss counts from the intact layer, with any co-reactant apart. It's that of one of the better-held molecules, so a weaker one may go sooner, and the last ones later. A method that has no value for it is given r²SCAN+rVV10's in the fates. Those and the uptakes are a freshly dosed layer's, before any co-reactant. A star marks what is bound to the surface, and ·H a molecule or ligand that has taken up a hydrogen.", "rates": {"about": "Rates are by transition-state theory, from each named method's energies on r²SCAN+rVV10's structures, with a value for each temperature. The spread is the range of the methods' logarithms. rev-vdW-DF2 and optB88-vdW are close kin, so their agreement shows little. Gases are ideal, with their translation, rigid rotation, symmetry number and spin. Calculated vibrations are r²SCAN+rVV10's harmonic ones, of the whole molecule and of the surface's light atoms that it engages. A small imaginary one counts as real, and any under 50 cm⁻¹ is raised to that. Estimated vibrations come from a rule of ours, which turns a gas's rigid motions into soft vibrations and is fitted to calculated ones, so their prefactors are only typical ones. On 919 calculated states, most of them outside that fit, it misses the free energy's thermal part by 12% on average (about 13-fold in a rate at 280 °C), and by far more with bulky ligands, so it's shifted to match a like calculated state where there is one. For a bulky precursor that is bonded or reacting on an insulator's layer, that shift instead comes from fits of ours to how tightly its structure is held, made on about 4,000 calculated states. With each face left out in turn, they miss those states' thermal part by 5% on average (about threefold in a rate at 250 °C). They're less sure in the most crowded states, and at a top that is no saddle. On a conductor's layer the same fits are used, and are less sure, since they were made on insulators. They're corrected there by half of their mean miss on the clean face, for that precursor or else for others. Every site is taken to cover 0.2 nm², to match the calculated one, to ignore its neighbours and to trap each molecule that strikes it while it's empty. Desorption follows from that by detailed balance. “At once” marks a constant over kT/h, about 10¹³ s⁻¹, where this theory fails and no spread is given. A reaction's rate is how fast an unreacted site is converted for good, if that were its only reaction. A product can fall back until its by-product leaves, or until a further step uses it up, which is assumed to take a second. Only the time that a site spends unreacted is counted, so a rate can exceed that step's. A layer's group that leaves as a molecule counts as lost only once it's in the gas. An H atom that splits off an arriving molecule on a metal is assumed not to return. The rate includes the wait for a molecule, so it can't exceed the collisions, and methods that all reach that limit may still differ on the barrier. Tunnelling, other conformers and a weakly bound molecule's free gliding are left out, so the spread isn't the whole error. These are single steps on an ideal face, and not rates of growth.", "celsius": [150, 250, 350], "pressures_Pa": {"precursor": 10, "inhibitor": 100, "co-reactant": 100}}, "surfaces": {"Cu(111)": {"is": "bare Cu(111)", "work_function_eV": {"r²SCAN+rVV10": 4.93}}, "SiOCH": {"is": "methylated amorphous SiO₂ (a model of SiOCH), with 2.8 Si–CH₃ and 1.4 OH per nm²", "note": "This is one patch of 1.5 nm² of one glass, whose sites differ from each other and from other patches'. It has strained small rings, and hollows about 5 Å deep. Its methyls are all on top, where a real low-k film also has them inside, and often pores.", "slab's_band_edges_from_the_vacuum_eV": {"r²SCAN+rVV10": {"highest_filled": -7.73, "lowest_empty": -1.43}, "HSE06-D3(BJ)": {"highest_filled": -8.57, "lowest_empty": -1.24}}}}, "precursor_on_the_clean_surfaces": {"Cu(111)": {"cell": "0.88 nm², 64 atoms before the gas, 4×4 k-points and 510 eV", "whole_molecule": {"held_by": "no bond or hydrogen bond, going by distances", "shortest_distances_Å": {"its H to the face's Cu": 2.29}, "bader_charge_of_the_bound_molecule_e": -0.06, "binding_energy_eV": {"r²SCAN+rVV10": -1.11, "rev-vdW-DF2": -0.88, "optB88-vdW": -1.16, "spread": "0.28 eV (25%)"}, "vibrations": "calculated", "desorption": {"log10_prefactor_per_second_at_250_C": 16.8, "log10_rate_constant_per_second": {"r²SCAN+rVV10": [4.1, 6.6, 8.2], "rev-vdW-DF2": [6.8, 8.8, 10.0], "optB88-vdW": [3.6, 6.1, 7.8], "spread": [3.2, 2.7, 2.2]}}}, "fastest_reaction_by_r²SCAN+rVV10_at_250_C": {"equation": "Ru(EtCp)₂ → C₁₄H₁₇Ru* + H*, by C–H scission", "doubts": ["Some of these results are doubtful; see the notes after them."], "sort": "scission of one of its C–H bonds", "lengths_at_its_top_Å": {"C–H, parting": 1.61}, "bader_charge_of_the_gas's_atoms_at_its_end_e": -0.65, "barrier_eV": {"r²SCAN+rVV10": 1.07, "rev-vdW-DF2": 1.22, "optB88-vdW": 1.33, "spread": "0.26 eV (24%)"}, "top_eV": {"r²SCAN+rVV10": -0.04, "rev-vdW-DF2": 0.34, "optB88-vdW": 0.17, "spread": "0.38 eV"}, "reaction_energy_eV": {"r²SCAN+rVV10": -1.02, "rev-vdW-DF2": -0.47, "optB88-vdW": -0.62, "spread": "0.55 eV (54%)"}, "vibrations": "calculated and estimated", "log10_prefactor_per_second_at_250_C": 12.4, "notes_on_the_results": {"doubts": ["By r²SCAN+rVV10 at 250 °C its H could return within a second, so its rate holds only if that H is carried off.", "On its path the molecule comes near its periodic image, so the values include that contact."]}}, "log10_rate_of_the_fastest_reaction_per_site_per_second": {"r²SCAN+rVV10": [1.4, 1.3, 1.0], "rev-vdW-DF2": [-2.8, -2.4, -2.1], "optB88-vdW": [-1.5, -0.8, -0.7], "spread": [4.2, 3.7, 3.1]}, "other_reactions": [{"equation": "Ru(EtCp)₂ → Ru(EtCp)* + EtCp*", "doubts": ["Its top is the highest structure on the lowest way through all that DFT's search calculated, and may be no true saddle.", "Some of these results are doubtful; see the notes after them."], "r²SCAN+rVV10": {"reaction_energy_eV": -0.8}, "notes_on_the_results": {"doubts": ["At 250 °C its product mostly falls back.", "On its path the molecule comes near its periodic image, so the values include that contact."]}}]}, "SiOCH": {"cell": "1.45 nm², 109 atoms before the gas, 1×1 k-points and 540 eV", "whole_molecule": {"held_by": "no bond or hydrogen bond, going by distances", "shortest_distances_Å": {"its C to the face's H": 2.1}, "bader_charge_of_the_bound_molecule_e": 0.03, "binding_energy_eV": {"r²SCAN+rVV10": -0.84, "rev-vdW-DF2": -0.77, "optB88-vdW": -1.1, "HSE06-D3(BJ)": -0.97, "ωB97M-V": -0.9, "spread": "0.33 eV (39%)"}, "vibrations": "calculated", "desorption": {"log10_prefactor_per_second_at_250_C": 17.3, "log10_rate_constant_per_second": {"r²SCAN+rVV10": [8.6, 10.3, 11.4], "rev-vdW-DF2": [9.3, 10.9, 11.9], "optB88-vdW": [5.5, 7.8, 9.3], "HSE06-D3(BJ)": [7.0, 9.0, 10.3], "ωB97M-V": [7.8, 9.6, 10.8], "spread": [3.8, 3.1, 2.6]}}}, "fastest_reaction_by_r²SCAN+rVV10_at_250_C": {"equation": "O–H* + Ru(EtCp)₂ → O–Ru(EtCp)* + EtCpH", "doubts": ["Some of these results are doubtful; see the notes after them."], "sort": "exchange of its EtCp with the face's O–H", "lengths_at_its_top_Å": {"O–H, parting": 1.24, "H–C, forming": 1.35, "Ru–O, forming": 2.17}, "barrier_eV": {"r²SCAN+rVV10": 2.02, "rev-vdW-DF2": 1.98, "optB88-vdW": 1.91, "HSE06-D3(BJ)": 2.21, "ωB97M-V": 2.35, "spread": "0.44 eV (22%)"}, "top_eV": {"r²SCAN+rVV10": 1.18, "rev-vdW-DF2": 1.2, "optB88-vdW": 0.81, "HSE06-D3(BJ)": 1.24, "ωB97M-V": 1.44, "spread": "0.63 eV (53%)"}, "reaction_energy_with_the_by_product_in_the_gas_eV": {"r²SCAN+rVV10": 1.98, "rev-vdW-DF2": 1.89, "optB88-vdW": 1.57, "HSE06-D3(BJ)": 1.96, "ωB97M-V": 2.02, "spread": "0.45 eV (23%)"}, "desorption_barrier_of_the_by_product_eV": {"r²SCAN+rVV10": 1.73, "rev-vdW-DF2": 1.62, "optB88-vdW": 1.71, "HSE06-D3(BJ)": 1.57, "ωB97M-V": 1.57, "spread": "0.16 eV (9%)"}, "vibrations": "calculated", "log10_prefactor_per_second_at_250_C": 12.2, "notes_on_the_results": {"doubts": ["A stretch of its way has no located saddle, and a higher one may lie there."]}}, "log10_rate_of_the_fastest_reaction_per_site_per_second": {"r²SCAN+rVV10": [-18.6, -14.5, -11.5], "rev-vdW-DF2": [-17.8, -13.6, -10.9], "optB88-vdW": [-13.9, -10.6, -8.3], "HSE06-D3(BJ)": [-18.7, -14.3, -11.4], "ωB97M-V": [-19.5, -15.1, -12.5], "spread": [5.6, 4.5, 4.2]}}}, "inhibitor_on_the_clean_surfaces": {"Cu(111)": {"cell": "0.88 nm², 64 atoms before the gas, 4×4 k-points and 540 eV", "whole_molecule": {"held_by": "1 bond between its O and the face's Cu", "shortest_distances_Å": {"its O to the face's Cu": 2.08}, "bader_charge_of_the_bound_molecule_e": -0.04, "binding_energy_eV": {"r²SCAN+rVV10": -0.83, "rev-vdW-DF2": -0.59, "optB88-vdW": -0.7, "spread": "0.24 eV (29%)"}, "vibrations": "calculated", "desorption": {"log10_prefactor_per_second_at_250_C": 16.8, "log10_rate_constant_per_second": {"r²SCAN+rVV10": [7.9, 9.6, 10.8], "rev-vdW-DF2": [10.8, 12.0, 12.7], "optB88-vdW": [9.5, 10.9, 11.8], "spread": [2.9, 2.4, 1.9]}}}, "fastest_reaction_by_r²SCAN+rVV10_at_250_C": {"equation": "tBuCOOH → O₂CtBu* + H*, by O–H scission", "doubts": ["Some of these results are doubtful; see the notes after them."], "sort": "scission of its O–H bond", "lengths_at_its_top_Å": {"O–H, parting": 1.44}, "bader_charge_of_the_gas's_atoms_at_its_end_e": -0.95, "barrier_eV": {"r²SCAN+rVV10": 0.65, "rev-vdW-DF2": 0.72, "optB88-vdW": 0.75, "spread": "0.10 eV (15%)"}, "top_eV": {"r²SCAN+rVV10": -0.18, "rev-vdW-DF2": 0.13, "optB88-vdW": 0.05, "spread": "0.31 eV (172%)"}, "reaction_energy_eV": {"r²SCAN+rVV10": -1.3, "rev-vdW-DF2": -0.85, "optB88-vdW": -0.96, "spread": "0.45 eV (35%)"}, "vibrations": "calculated", "log10_prefactor_per_second_at_250_C": 12.8, "notes_on_the_results": {"doubts": ["By r²SCAN+rVV10 at 250 °C its H could return within a second, so its rate holds only if that H is carried off."]}}, "log10_rate_of_the_fastest_reaction_per_site_per_second": {"r²SCAN+rVV10": [4.8, 4.1, 3.7], "rev-vdW-DF2": [1.1, 1.1, 1.1], "optB88-vdW": [2.0, 1.8, 1.7], "spread": [3.7, 3.0, 2.6]}, "other_reactions": [{"equation": "tBuCOOH → C₅H₉O₂* + H*, by C–H scission", "doubts": ["Some of these results are doubtful; see the notes after them."], "r²SCAN+rVV10": {"reaction_energy_eV": -0.01}, "notes_on_the_results": {"doubts": ["Its reaction energy is that of a lower form of the product, to which no way was calculated."]}}]}, "SiOCH": {"cell": "1.45 nm², 109 atoms before the gas, 1×1 k-points and 540 eV", "whole_molecule": {"held_by": "1 hydrogen bond between its O and the face's H and 1 hydrogen bond between its H and the face's O", "shortest_distances_Å": {"its O to the face's H": 1.71, "its H to the face's O": 2.11}, "bader_charge_of_the_bound_molecule_e": 0.02, "binding_energy_eV": {"r²SCAN+rVV10": -0.9, "rev-vdW-DF2": -0.82, "optB88-vdW": -1.05, "HSE06-D3(BJ)": -0.92, "ωB97M-V": -0.92, "spread": "0.23 eV (26%)"}, "vibrations": "calculated", "desorption": {"log10_prefactor_per_second_at_250_C": 17.6, "log10_rate_constant_per_second": {"r²SCAN+rVV10": [8.1, 10.0, 11.2], "rev-vdW-DF2": [9.1, 10.8, 11.9], "optB88-vdW": [6.4, 8.6, 10.0], "HSE06-D3(BJ)": [7.9, 9.8, 11.0], "ωB97M-V": [8.0, 9.8, 11.1], "spread": [2.7, 2.2, 1.9]}}}, "fastest_reaction_by_r²SCAN+rVV10_at_250_C": {"equation": "OH* + tBuCOOH → O₂CtBu* + H₂O", "sort": "condensation of its O–H with the face's O–H group", "lengths_at_its_top_Å": {"O–H, parting": 1.65, "Si–O, parting": 2.28, "H–O, forming": 0.99, "Si–O, forming": 1.67}, "barrier_eV": {"r²SCAN+rVV10": 1.01, "rev-vdW-DF2": 1.02, "optB88-vdW": 1.08, "HSE06-D3(BJ)": 1.07, "ωB97M-V": 1.01, "spread": "0.07 eV (7%)"}, "top_eV": {"r²SCAN+rVV10": 0.11, "rev-vdW-DF2": 0.2, "optB88-vdW": 0.03, "HSE06-D3(BJ)": 0.15, "ωB97M-V": 0.09, "spread": "0.17 eV (155%)"}, "reaction_energy_with_the_by_product_in_the_gas_eV": {"r²SCAN+rVV10": -0.14, "rev-vdW-DF2": -0.08, "optB88-vdW": -0.24, "HSE06-D3(BJ)": -0.17, "ωB97M-V": -0.21, "spread": "0.16 eV (114%)"}, "desorption_barrier_of_the_by_product_eV": {"r²SCAN+rVV10": 0.46, "rev-vdW-DF2": 0.44, "optB88-vdW": 0.51, "HSE06-D3(BJ)": 0.45, "ωB97M-V": 0.44, "spread": "0.07 eV (15%)"}, "vibrations": "calculated", "log10_prefactor_per_second_at_250_C": 12.1}, "log10_rate_of_the_fastest_reaction_per_site_per_second": {"r²SCAN+rVV10": [-2.6, -2.2, -1.9], "rev-vdW-DF2": [-3.7, -3.1, -2.6], "optB88-vdW": [-1.7, -1.5, -1.3], "HSE06-D3(BJ)": [-3.1, -2.6, -2.2], "ωB97M-V": [-2.4, -2.1, -1.8], "spread": [2.0, 1.6, 1.3]}, "other_reactions": [{"equation": "tBuCOOH → O₂CtBu* + H*, by O–H scission, opening one of the face's Si–O bonds", "r²SCAN+rVV10": {"reaction_energy_eV": -0.76}, "notes_on_the_results": {"doubts": ["At 250 °C its product mostly falls back."]}}, {"equation": "tBuCOOH → C₅H₁₀O₂(CH₃)*, with what it took from the face in brackets", "r²SCAN+rVV10": {"top_eV": 2.32, "reaction_energy_eV": -0.87}}]}}, "inhibitor_layers": {"Cu(111)": {"form": "a layer of C₅H₉O₂ from tBuCOOH, held by O–Cu bonds (tBuCOOH → C₅H₉O₂* + ½ H₂)", "molecules_in_the_cell": 5, "molecules_per_nm2": 3.4, "height_Å": 5.7, "bonds_to_the_face": {"O–Cu": {"for_each_molecule": 2.0, "mean_Å": 1.98}}, "share_of_the_face_hidden_from_above": 0.88, "widest_opening_from_above_Å": 1.9, "widest_opening_with_one_missing_Å": 3.7, "energy_of_adding_the_first_eV": {"r²SCAN+rVV10": -0.93, "rev-vdW-DF2": -0.63, "optB88-vdW": -0.78, "spread": "0.30 eV (32%)"}, "loss_by_heat": {"equation": "C₅H₉O₂* → C₅H₉O* + O*", "doubts": ["An acid's layer on a metal may also decompose by C–H scission, which wasn't searched, and so may go far sooner than this.", "Some of these results are doubtful; see the notes after them."], "top_eV": {"r²SCAN+rVV10": 1.76, "rev-vdW-DF2": 1.81, "optB88-vdW": 1.86, "spread": "0.10 eV (6%)"}, "reaction_energy_eV": {"r²SCAN+rVV10": 1.45, "rev-vdW-DF2": 1.62, "optB88-vdW": 1.66, "spread": "0.21 eV (14%)"}, "vibrations": "calculated and estimated", "log10_rate_of_crossing_its_top_per_molecule_per_second": {"r²SCAN+rVV10": [-7.3, -3.4, -0.7], "rev-vdW-DF2": [-7.8, -3.8, -1.1], "optB88-vdW": [-8.4, -4.3, -1.5], "spread": [1.1, 0.9, 0.8]}, "notes_on_the_results": {"doubts": ["By r²SCAN+rVV10 at 250 °C its product mostly falls back, so its rate of crossing is an upper limit on its decomposing by this path.", "In C₅H₉O₂* → C₅H₉O* + O* nothing was followed to the gas. Its products lie where the path ended, which may be far above their lowest places. So the molecule may decompose nearly as fast as it crosses that top."]}}, "loss_by_H₂": {"equation": "C₅H₉O₂* + H₂ → tBuCOOH + H*", "top_eV": {"r²SCAN+rVV10": 0.49, "rev-vdW-DF2": 0.56, "optB88-vdW": 0.64, "spread": "0.15 eV (31%)"}, "reaction_energy_with_the_by_product_in_the_gas_eV": {"r²SCAN+rVV10": 0.62, "rev-vdW-DF2": 0.4, "optB88-vdW": 0.77, "spread": "0.37 eV (60%)"}, "vibrations": "calculated", "log10_rate_per_molecule_per_second": {"r²SCAN+rVV10": [-2.1, -1.1, -0.3], "rev-vdW-DF2": [-3.1, -1.8, -1.0], "optB88-vdW": [-3.9, -2.5, -1.6], "spread": [1.8, 1.4, 1.3]}}}, "SiOCH": {"form": "a layer of C₅H₉O₂ from tBuCOOH, held by O–Si bonds, in place of some of the face's OH (tBuCOOH + OH* → C₅H₉O₂* + H₂O)", "doubts": ["Some of these results are doubtful; see the notes after them."], "molecules_in_the_cell": 1, "molecules_per_nm2": 0.7, "height_Å": 3.3, "bonds_to_the_face": {"O–Si": {"for_each_molecule": 1.0, "mean_Å": 1.66}}, "share_of_the_face_hidden_from_above": 0.21, "widest_opening_from_above_Å": 10.5, "face's_protons_left_in_the_cell": {"O–H": 1}, "energy_of_adding_the_first_eV": {"r²SCAN+rVV10": -0.14, "rev-vdW-DF2": -0.08, "optB88-vdW": -0.24, "HSE06-D3(BJ)": -0.17, "ωB97M-V": -0.21, "spread": "0.16 eV (114%)"}, "loss_by_H₂": {"equation": "C₅H₉O₂* + H₂ → tBuCOOH + H*", "top_eV": {"r²SCAN+rVV10": 1.66, "rev-vdW-DF2": 1.61, "optB88-vdW": 1.69, "HSE06-D3(BJ)": 1.65, "ωB97M-V": 1.85, "spread": "0.24 eV (14%)"}, "reaction_energy_with_the_by_product_in_the_gas_eV": {"r²SCAN+rVV10": 1.22, "rev-vdW-DF2": 1.07, "optB88-vdW": 1.28, "HSE06-D3(BJ)": 1.12, "ωB97M-V": 1.23, "spread": "0.21 eV (17%)"}, "vibrations": "calculated", "log10_rate_per_molecule_per_second": {"r²SCAN+rVV10": [-17.5, -13.6, -10.9], "rev-vdW-DF2": [-16.9, -13.0, -10.4], "optB88-vdW": [-17.8, -13.8, -11.1], "HSE06-D3(BJ)": [-17.3, -13.4, -10.8], "ωB97M-V": [-19.8, -15.4, -12.4], "spread": [2.9, 2.4, 2.0]}}, "notes_on_the_results": {"doubts": ["By r²SCAN+rVV10 this form wouldn't be taken up in 100 s at 100 Pa and then stay for a second, between 100 and 300 °C, so the layer may not form.", "The layer that we call full hides 21% of the face, not counting the face's own groups, and has an opening 10.5 Å wide. Molecules in another form might fill that."]}}}, "precursor_on_a_full_layer": {"Cu(111)": {"cell": "1.48 nm², with 188 atoms in the slab and its layer, 2×2 k-points and a cutoff of 540 eV", "not_searched": ["The products of scission of its Ru–EtCp bond didn't keep their bonds as DFT relaxed them.", "The products of an attack at the O that anchors the inhibitor, with a ligand going to the face's Cu didn't keep their bonds as DFT relaxed them."], "whole_molecule": {"held_by": "no bond or hydrogen bond, going by distances", "shortest_distances_Å": {"its H to an inhibitor's H": 2.21}, "height_of_its_Ru_above_the_undisturbed_layer's_highest_heavy_atom_Å": 3.9, "bader_charge_of_the_bound_molecule_e": 0.0, "binding_energy_eV": {"r²SCAN+rVV10": -0.55, "rev-vdW-DF2": -0.49, "optB88-vdW": -0.72, "spread": "0.23 eV (42%)"}, "vibrations": "estimated", "desorption": {"log10_rate_constant_per_second": {"r²SCAN+rVV10": ["at once", "at once", "at once"], "rev-vdW-DF2": ["at once", "at once", "at once"], "optB88-vdW": [10.9, 12.4, "at once"]}}}, "fastest_reaction_by_r²SCAN+rVV10_at_250_C": {"equation": "Ru(EtCp)₂ → C₁₄H₁₇Ru* + H*, by C–H scission", "doubts": ["Some of these results are doubtful; see the notes after them."], "sort": "scission of one of its C–H bonds", "lengths_at_its_top_Å": {"C–H, parting": 1.86}, "barrier_eV": {"r²SCAN+rVV10": 2.07, "rev-vdW-DF2": 2.43, "optB88-vdW": 2.42, "spread": "0.36 eV (17%)"}, "reaction_energy_eV": {"r²SCAN+rVV10": 1.15, "rev-vdW-DF2": 1.79, "optB88-vdW": 1.56, "spread": "0.64 eV (56%)"}, "vibrations": "estimated", "log10_prefactor_per_second_at_250_C": 12.8, "notes_on_the_results": {"doubts": ["By r²SCAN+rVV10 at 250 °C its H could return within a second, so its rate holds only if that H is carried off.", "Its saddle wasn't followed down to the reactants and the products.", "The search moved inhibitors by up to 3.2 Å across the face, and the energies include that. No barrier to those moves was calculated, so the layer may block more than this shows."]}}, "log10_rate_of_the_fastest_reaction_per_site_per_second": {"r²SCAN+rVV10": [-18.5, -15.3, -13.0], "rev-vdW-DF2": [-23.6, -19.4, -16.5], "optB88-vdW": [-20.7, -17.1, -14.6], "spread": [5.1, 4.1, 3.5]}}, "SiOCH": {"note": "These take the layer as given, though r²SCAN+rVV10 doesn't show it to stay at 150 or 250 °C.", "cell": "1.45 nm², with 123 atoms in the slab and its layer, 1×1 k-points and a cutoff of 540 eV", "whole_molecule": {"held_by": "no bond or hydrogen bond, going by distances", "shortest_distances_Å": {"its H to the face's O": 2.49}, "height_of_its_Ru_above_the_undisturbed_layer's_highest_heavy_atom_Å": 0.3, "bader_charge_of_the_bound_molecule_e": 0.01, "binding_energy_eV": {"r²SCAN+rVV10": -0.74, "rev-vdW-DF2": -0.69, "optB88-vdW": -0.99, "HSE06-D3(BJ)": -0.84, "ωB97M-V": -0.85, "spread": "0.30 eV (41%)"}, "vibrations": "estimated", "desorption": {"log10_prefactor_per_second_at_250_C": 18.2, "log10_rate_constant_per_second": {"r²SCAN+rVV10": [10.7, 12.2, "at once"], "rev-vdW-DF2": [11.4, 12.7, "at once"], "optB88-vdW": [7.7, 9.8, 11.1], "HSE06-D3(BJ)": [9.6, 11.2, 12.3], "ωB97M-V": [9.4, 11.1, 12.2], "spread": [3.7, 2.9, null]}}}, "fastest_reaction_by_r²SCAN+rVV10_at_250_C": {"equation": "O–H* + Ru(EtCp)₂ → O–Ru(EtCp)* + EtCpH", "sort": "exchange of its EtCp with the face's O–H", "lengths_at_its_top_Å": {"O–H, parting": 1.26, "H–C, forming": 1.36, "Ru–O, forming": 2.14}, "barrier_eV": {"r²SCAN+rVV10": 2.54, "rev-vdW-DF2": 2.49, "optB88-vdW": 2.35, "HSE06-D3(BJ)": 2.76, "ωB97M-V": 2.87, "spread": "0.52 eV (20%)"}, "reaction_energy_with_the_by_product_in_the_gas_eV": {"r²SCAN+rVV10": 2.4, "rev-vdW-DF2": 2.37, "optB88-vdW": 1.98, "HSE06-D3(BJ)": 2.38, "ωB97M-V": 2.39, "spread": "0.42 eV (17%)"}, "desorption_barrier_of_the_by_product_eV": {"r²SCAN+rVV10": 1.42, "rev-vdW-DF2": 1.38, "optB88-vdW": 1.45, "HSE06-D3(BJ)": 1.23, "ωB97M-V": 1.25, "spread": "0.22 eV (15%)"}, "vibrations": "estimated", "log10_prefactor_per_second_at_250_C": 12.5}, "log10_rate_of_the_fastest_reaction_per_site_per_second": {"r²SCAN+rVV10": [-24.0, -19.0, -16.1], "rev-vdW-DF2": [-23.7, -19.0, -16.1], "optB88-vdW": [-18.9, -14.8, -12.5], "HSE06-D3(BJ)": [-24.3, -20.0, -17.0], "ωB97M-V": [-25.4, -20.9, -17.8], "spread": [6.5, 6.1, 5.3]}}}, "precursor_on_a_layer_with_one_molecule_missing": {"Cu(111)": {"cell": "1.48 nm², with 172 atoms in the slab and its layer, 2×2 k-points and a cutoff of 540 eV", "doubts": ["Some of these results are doubtful; see the notes after them."], "not_searched": ["The products of scission of its Ru–EtCp bond didn't keep their bonds as DFT relaxed them.", "The products of an attack at the O that anchors the inhibitor, with a ligand going to the face's Cu didn't keep their bonds as DFT relaxed them."], "whole_molecule": {"held_by": "no bond or hydrogen bond, going by distances", "shortest_distances_Å": {"its C to the face's Cu": 2.71}, "height_of_its_Ru_above_the_undisturbed_layer's_highest_heavy_atom_Å": -0.1, "bader_charge_of_the_bound_molecule_e": 0.03, "binding_energy_eV": {"r²SCAN+rVV10": -0.82, "rev-vdW-DF2": -0.39, "optB88-vdW": -0.8, "spread": "0.43 eV (52%)"}, "vibrations": "estimated", "desorption": {"log10_prefactor_per_second_at_250_C": 18.2, "log10_rate_constant_per_second": {"r²SCAN+rVV10": [9.8, 11.4, 12.5], "rev-vdW-DF2": ["at once", "at once", "at once"], "optB88-vdW": [10.1, 11.7, 12.7]}}}, "fastest_reaction_by_r²SCAN+rVV10_at_250_C": {"equation": "Ru(EtCp)₂ → C₁₄H₁₇Ru* + H*, by C–H scission", "doubts": ["Some of these results are doubtful; see the notes after them."], "sort": "scission of one of its C–H bonds", "lengths_at_its_top_Å": {"C–H, parting": 1.74}, "barrier_eV": {"r²SCAN+rVV10": 1.31, "rev-vdW-DF2": 1.21, "optB88-vdW": 1.28, "spread": "0.10 eV (8%)"}, "top_eV": {"r²SCAN+rVV10": 0.49, "rev-vdW-DF2": 0.83, "optB88-vdW": 0.48, "spread": "0.35 eV (71%)"}, "reaction_energy_eV": {"r²SCAN+rVV10": -0.51, "rev-vdW-DF2": 0.13, "optB88-vdW": -0.19, "spread": "0.64 eV (125%)"}, "vibrations": "estimated", "log10_prefactor_per_second_at_250_C": 12.7, "notes_on_the_results": {"doubts": ["By r²SCAN+rVV10 at 250 °C its H could return within a second, so its rate holds only if that H is carried off.", "The search moved inhibitors by up to 2.0 Å across the face, and the energies include that. No barrier to those moves was calculated, so the layer may block more than this shows."]}}, "log10_rate_of_the_fastest_reaction_per_site_per_second": {"r²SCAN+rVV10": [-6.4, -5.5, -4.9], "rev-vdW-DF2": [-10.5, -8.8, -7.6], "optB88-vdW": [-6.4, -5.5, -4.9], "spread": [4.1, 3.3, 2.7]}, "notes_on_the_results": {"doubts": ["The search moved inhibitors by up to 2.0 Å across the face, and the energies include that. No barrier to those moves was calculated, so the layer may block more than this shows."]}}, "SiOCH": "The cell holds one molecule, so this is the clean surface."}, "comparison": {"about": "These are calculated steps on ideal slabs, and no forecast of whether or where a film grows, even where the methods agree. A rule that we built on such steps called 22 of 50 published cases of selective deposition rightly (44%), where always saying “no selectivity” gets 25. What follows comes from the same states as the rates above. The precursor's uptake is how often an empty site gains it for at least a second. Where the bound molecule stays that long, every collision is assumed to count, less any that a calculated saddle before that state turns back. Otherwise it's the collisions times the chance of its likeliest reaction that leaves its central atom there. It has a range where a product can fall back or carry that atom off, or where the whole molecule, if it ignored its neighbours, would fill most sites but leaves within a second, as the further step that uses that state up takes a second or no time. Where r²SCAN+rVV10 has a by-product leave within that second, its calculated exit is the further step, and gives no range. By our own criterion the inhibitor stays where a lone molecule takes the layer's form within 100 s at 100 Pa, and then can't return to the gas within a second. A form that loses an H to a metal, or an acidic one to a bare metallic nitride's N or a metal's adsorbed O (whose hop to the metal is assumed), stays instead unless it's over 0.2 eV uphill in free energy, with that H adsorbed or gone as H₂ at 0.1 Pa, and always where we lack the H's energy. The layer is then taken to be complete, unless heat removes one of its molecules, or takes one over the top of a scission on a metal (other than a β hydrogen's), within a second, which may only thin it, and the precursor then has no rate. Nor has it where a form that wouldn't last crosses such a top, or loses one of two fragments other than H, sooner than it returns to the gas. Otherwise, where no form stays the surface is taken to be clean, though a few molecules may still break there, and where only another form does, whose layer wasn't calculated, the precursor has no rate. A layer is full by our own cut-off on what a further molecule gains, and a missing molecule's site is as it was before the inhibitor came. Further bonds, cross-links and reactions of a molecule's leftover ligands are left out, and only a few sorts of loss were searched. A form that has given off a by-product is assumed not to return, though on a hydroxylated oxide it might, by taking a neighbouring OH's proton.", "the_inhibitor's_fate": {"Cu(111)": {"note": "These leave out a possible way of decomposing, which wasn't searched.", "r²SCAN+rVV10": ["stays", "stays", "stays"], "rev-vdW-DF2": ["stays", "stays", "stays but may not fill its layer"], "optB88-vdW": ["stays", "stays", "stays"]}, "SiOCH": {"note": "These leave out its decomposition, which has no calculated rate.", "r²SCAN+rVV10": ["reacts too slowly to stay", "reacts too slowly to stay", "stays"], "rev-vdW-DF2": ["reacts too slowly to stay", "reacts too slowly to stay", "reacts too slowly to stay"], "optB88-vdW": ["stays", "stays", "stays"], "HSE06-D3(BJ)": ["reacts too slowly to stay", "reacts too slowly to stay", "reacts too slowly to stay"], "ωB97M-V": ["reacts too slowly to stay", "reacts too slowly to stay", "stays"]}}, "log10_of_the_precursor's_uptake_on_Cu(111)_over_that_on_SiOCH": {"without the inhibitor": {"r²SCAN+rVV10": ["16.4 to 22.8", 15.8, 12.6], "rev-vdW-DF2": ["12.1 to 15.0", 11.2, 8.9], "optB88-vdW": ["9.4 to 18.1", 9.8, 7.6], "spread": [7.8, 6.0, 5.0]}}, "at_250_C": {"the inhibitor": "By r²SCAN+rVV10, on Cu(111) the inhibitor stays, and on SiOCH it reacts too slowly to stay. On Cu(111) the layer's form lasts only if the H that it loses is carried off. On Cu(111) H₂ removes a better-held molecule of the layer in about 10^1 s (C₅H₉O₂* + H₂ → tBuCOOH + H*, +0.6 eV). What that leaves can differ from the calculated gap. On Cu(111) the layer may decompose far sooner than calculated, by a scission that wasn't searched. On SiOCH the inhibitor would react in about 10^2.2 s, so a longer dose or a slightly lower barrier would leave some of it. By optB88-vdW, on SiOCH it stays.", "without the inhibitor": "By r²SCAN+rVV10, on Cu(111) the precursor is taken up by reacting (Ru(EtCp)₂ → C₁₄H₁₇Ru* + H*, by C–H scission), at about 10^1 s⁻¹. On Cu(111) that holds only if the H that it loses doesn't return. On SiOCH the precursor is taken up by reacting (O–H* + Ru(EtCp)₂ → O–Ru(EtCp)* + EtCpH), at under 10^-10 s⁻¹. On SiOCH part of that reaction's way has no calculated top, so the rate may be too high. Its calculated uptake is at least tenfold faster on Cu(111) by all 3 methods."}}, "run_times": {"about": "Measured hours of all the calculations that this pair draws on, most of which other records share. A card is a GPU.", "programs": ["dft", "dft", "PET-MAD-S 1.6.0", "dft-python", "simple-dftd3 1.7"], "r²SCAN+rVV10": {"core_hours": 1955.32, "card_hours": 0.04}, "rev-vdW-DF2": {"core_hours": 180.21}, "optB88-vdW": {"core_hours": 214.86}, "HSE06-D3(BJ)": {"core_hours": 18.81, "card_hours": 0.11}, "ωB97M-V": {"core_hours": 102.16, "card_hours": 0.24}, "searches, and other runs": {"core_hours": 818.33, "card_hours": 0.23}}}